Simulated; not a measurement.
{"formula": "HgAl2Te3S", "space_group": "P1", "property": "orbital make-up of the electronic states", "method": {"name": "r²SCAN+rVV10, with Löwdin's projections of the states", "program": "our DFT code", "known_error": "In our tests on 61 crystals, our DFT code and VASP agreed within 0.05 eV on a centre and 1 point on a share nine times in ten, but another choice of orbitals often changes a share by 10 to 60% of itself, and typically moves a centre by 0.1 eV, or by 0.3 for an early metal's d and 0.7 for a metal's p."}, "notes": ["Our DFT code projects the states on free atoms' orbitals, made orthogonal by Löwdin's method, and our own script averages over energy, so counts and shares are approximate.", "A shell's centre is the mean energy of the middle 80% of its filled states, over all its element's atoms, and its marks are the means around their 10% and 90% points. Its count includes its share of the bonds, so a formally empty shell has one too.", "Energies are from the valence-band top, and states are counted down to −17 eV. A shell may have gaps between its marks, so its centre is a mean and needn't be a level. Weight in a distant band can pull a mark far out, and the centre too.", "The shares of the highest filled and the lowest empty state are means over any states that are degenerate with them. Those within 0.3 eV can differ, since a flatter band nearby can outweigh that state.", "These states are calculated without spin–orbit coupling, which would split Hg 5d and Te 5p.", "The remaining notes are on the crystal's structure and ground state.", "The gap in r²SCAN+rVV10 is typically 20 to 30% too narrow, by our tests.", "With spin–orbit coupling a gap in r²SCAN+rVV10 is usually too narrow, so it needn't be nearer the real one than the gap without."], "caution": "Some of these results are doubtful; see the notes after them.", "structure": {"cell": {"a": 6.039, "b": 6.073, "c": 7.051, "alpha": 115.14, "beta": 113.33, "gamma": 91.8}, "sites": [["Hg", "1a", 0, 0, 0], ["Al", "1a", 0.2733, 0.729, 0.4911], ["Al", "1a", 0.4974, 0.4956, 0.029], ["Te", "1a", 0.1283, 0.5827, 0.733], ["Te", "1a", 0.6193, 0.1491, 0.7327], ["Te", "1a", 0.8824, 0.8821, 0.2996], ["S", "1a", 0.3891, 0.4085, 0.2664]], "relaxed_in": "r²SCAN+rVV10", "starting_structure": "a calculated one from the Open Quantum Materials Database"}, "values": {"filled_shells": {"Hg 5d": {"electrons_per_atom": 10.0, "centre_eV": -6.56, "lower_mark_eV": -6.7, "upper_mark_eV": -5.8}, "Al 3p": {"electrons_per_atom": 1.8, "centre_eV": null, "lower_mark_eV": null, "upper_mark_eV": -1.3}, "Te 5s": {"electrons_per_atom": 1.7, "centre_eV": -10.67, "lower_mark_eV": -11.4, "upper_mark_eV": -6.1}, "Te 5p": {"electrons_per_atom": 4.5, "centre_eV": -2.03, "lower_mark_eV": -5.0, "upper_mark_eV": -0.4}, "S 3p": {"electrons_per_atom": 4.8, "centre_eV": -2.93, "lower_mark_eV": -5.5, "upper_mark_eV": -1.0}}, "shares_within_0.3_eV_of_the_valence_band_top_percent": {"Te 5p": 81, "S 3p": 6, "Al 3p": 4, "Te 5s": 2, "Hg 5d": 2, "the rest": 4}, "shares_within_0.3_eV_of_the_conduction_band_bottom_percent": {"Te 5p": 25, "Al 3p": 9, "Te 5s": 7, "S 3p": 4, "the rest": 56}, "shares_of_the_highest_filled_state_percent": {"Te 5p": 83, "S 3p": 7, "Al 3p": 2, "Hg 5d": 2, "Te 5s": 1, "the rest": 4}, "shares_of_the_lowest_empty_state_percent": {"Te 5p": 18, "Al 3p": 15, "Te 5s": 7, "S 3p": 2, "the rest": 58}}, "ground_state": {"method": "r²SCAN+rVV10", "program": "our DFT code", "energy_above_hull_meV_per_atom": 52, "magnetic_order": "none"}, "notes_on_the_results": {"notes": ["Part of Al 3p lies far down, among the s bands, which pull its lower mark down to −11.7 eV, and can pull its centre too, which comes out at −5.01 eV, so neither is given as a value.", "The rest of the states lies in shells that aren't named, such as most elements' outer s, or in no orbital, as between the atoms. At the conduction-band bottom it is so large that the named shells are a poor description. Most metals' empty p shells aren't projected on, so their neighbours' counts and shares take in part of that weight."]}, "run_times": {"this_property": ["Our DFT code, r²SCAN+rVV10 single point with density of states (7 atoms, 5×5×5 k-mesh, 1,210-point k-mesh for the density of states): 95 s on 16 vCPUs (Intel Xeon)."]}}